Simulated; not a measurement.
{"formula": "K2AlF5", "space_group": "P4/mmm", "property": "electric field gradients and quadrupole couplings", "method": {"name": "r²SCAN", "program": "dft", "known_error": "In our tests on 74 crystals, 83 quadrupole couplings of various elements lay typically 10% from the measured ones, and within 25% four times in five, though small ones can be far off."}, "notes": ["The gradients are for atoms at rest. Vzz is the tensor's principal value of largest size. A coupling is the size of eQVzz/h, for the isotope's tabulated quadrupole moment Q (Stone, IAEA, INDC(NDS)-0833, 2021). A site's number counts its element's sites in the structure's order.", "The remaining notes are on the crystal's structure and ground state.", "A real form can lie above another if it is made at high pressure or temperature. DFT can also misrank two forms, as r²SCAN puts rutile above anatase, and hcp Co above bcc.", "The gap of a halide in r²SCAN is typically 25 to 35% too narrow, by our tests."], "caution": "The crystal's structure or ground state is in some doubt; see the notes after the results.", "structure": {"cell": {"a": 5.901, "c": 3.69}, "sites": [["K", "2e", 0, 0.5, 0.5], ["Al", "1a", 0, 0, 0], ["F", "1b", 0, 0, 0.5], ["F", "4j", 0.2142, 0.2142, 0]], "relaxed_in": "r²SCAN", "starting_structure": "a measured one from the Crystallography Open Database"}, "values": {"sites": {"K": {"Vzz_1e21_V_per_m2": 1.46, "asymmetry": 0.18, "isotope": "39K", "quadrupole_coupling_size_MHz": 2.14, "highest_NQR_line_MHz": 1.07}, "Al": {"Vzz_1e21_V_per_m2": 2.61, "asymmetry": 0.0, "Vzz_axis": "along c (towards a neighbouring F)", "isotope": "27Al", "quadrupole_coupling_size_MHz": 9.23, "highest_NQR_line_MHz": 2.77}, "F1": {"Vzz_1e21_V_per_m2": 10.2, "asymmetry": 0.0}, "F2": {"Vzz_1e21_V_per_m2": 5.41, "asymmetry": 0.17}}}, "ground_state": {"method": "r²SCAN", "program": "dft", "energy_above_hull_meV_per_atom": 10, "magnetic_order": "none"}, "notes_on_the_results": {"notes": ["By Löwdin's projections, Al's p orbital along the axis of Vzz holds 0.39 electrons, and the two across it 0.40 each on average. These counts move charge from anions to cations, so they compare only between sites with like neighbours, and to about 0.03 electron. In our tests an imbalance of under 0.2 electron followed the gradient poorly.", "The remaining notes are on the crystal's structure and ground state.", "The crystal lies 10 meV per atom above another structure of this formula, one built by analogy with a form of K₂FeF₅, in space group Pnma."]}, "run_times": {"this_property": ["r²SCAN single point with electric field gradients (8 atoms, 300 k-points): 5 s on 4 vCPUs (AMD EPYC).", "r²SCAN single point (8 atoms, 300 k-points): 8 s on 4 vCPUs (AMD EPYC).", "Together these used 52 vCPU-seconds."]}}